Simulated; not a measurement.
{"formula": "CaGaGe", "space_group": "P6_3/mmc", "property": "optical response and colour of a metal", "method": {"name": "r²SCAN", "program": "dft", "known_error": "In our tests on 21 metals, its reflectance near 633 nm missed the measured one by 4 percentage points in the median, but by 19 to 28 in copper, TiN and AuAl₂, and in an earlier test by 38 in VN."}, "notes": ["The spectrum is that of independent particles, without local fields or spin–orbit coupling. The free electrons' damping isn't calculated, but taken as 0.1 eV. The transitions between bands are smeared by 0.1 eV, and their lifetimes, which would smooth peaks and dips, are left out.", "A reflectance is a flat surface's at normal incidence, and the colour is that of its mirror reflection in daylight. They and ε are means over polarisations. The film is free-standing and has that mean ε, and the sunlight is AM1.5G. The sphere is far smaller than the wavelength, and a value for a range is a mean over photon energy. The dip is the lowest clear local minimum from 390 to 750 nm, and its place is only rough.", "The lowest plasmon is taken as the first energy at which ε₁ rises through zero with an ε₂ under 2, or under 5 if that zero is sharp. The strongest peak of energy loss can lie far higher. Over 8 eV ε₁ often grazes zero, so the plasmon can be many eV wide, and another zero could have counted. Its energy hasn't been tested against measurement."], "caution": "The crystal's structure or ground state is in some doubt; see the notes after the results.", "values": {"unscreened_plasma_energy_of_free_electrons_eV": 2.24, "least_unscreened_plasma_energy_over_polarisations_eV": 1.83, "polarisation_of_plasmon_and_onset": "along c", "lowest_plasmon_eV": 13.74, "interband_onset_eV": null, "reflectance_percent": {"450 nm": 50, "550 nm": 50, "633 nm": 54, "650 nm": 54}, "permittivity_at_633_nm": {"ε1": 12, "ε2": 20}, "dip_in_reflectance": {"wavelength_nm": 420, "reflectance_percent": 47}, "interband_ε2": {"0.5 eV": 2.9, "0.75 eV": 2.4, "1 eV": 6.5, "1.25 eV": 23, "1.5 eV": 18, "2 eV": 20, "3 eV": 20, "5 eV": 7.2}, "colour_CIELAB": {"L*": 77, "a*": 1, "b*": 1, "C*": 2}, "sunlight_absorbed_by_an_opaque_piece_percent": 49, "daylight_through_a_10_nm_film_percent": 22, "width_of_hyperbolic_range_eV": 0.0, "absorption_of_a_small_sphere_in_water_um2_per_um3": {"400 to 700 nm": 13, "700 to 1350 nm": 2.2}, "mean_interband_ε2_from_800_to_2500_nm": 11}, "structure": {"cell": {"a": 4.186, "c": 17.503}, "sites": [["Ca", "2a", 0, 0, 0], ["Ca", "2b", 0, 0, 0.25], ["Ga", "4f", "1/3", "2/3", 0.152], ["Ge", "4f", "1/3", "2/3", 0.6113]], "relaxed_in": "r²SCAN", "starting_structure": "a measured one from the Crystallography Open Database"}, "ground_state": {"method": "r²SCAN", "program": "dft", "energy_above_hull_meV_per_atom": 0, "magnetic_order": "none"}, "notes_on_the_results": {"notes": ["The free electrons' plasma energy is 2.24 eV (1.8 across c and 2.9 along c). The plasmon is given for light polarised along c, where the crystal conducts best. That polarisation's ε₁ first rises through zero at 0.55 eV, but with an ε₂ of 8.0 that is too damped to count as a plasmon. The lowest zero that is sharp, or has little loss, is the plasmon at 13.74 eV.", "Up to 8 eV, the mean ε₂ of the transitions between bands has local peaks of 22 at 1.3 eV and 25 at 2.6 eV. For light polarised along c, the ε₂ of the transitions between bands is already over 1 at 0.3 eV, the lowest energy that is looked at, so no onset is given. A clear window, in which it stays under 1 just above the plasmon, is looked for only where the plasmon lies under 5 eV.", "At 633 nm, by axis, ε is 20 + 24i across c and −5.2 + 13i along c. Depending on the polarisation, it reflects 52% across c and 56% along c, a contrast of 4 points.", "The absorption of a small sphere of it in water has no strong, clear peak between 0.5 and 5 eV, but rises to 62 μm² per μm³ by 5 eV. The sphere's plasmon needs ε₁ near −3.5 and a small ε₂.", "From 3.06 eV to 4.73 eV, ε₁ is negative for one polarisation and positive for another, and that is the widest of several such stretches. But to count as hyperbolic it has to be larger in size than ε₂ in both, and no such range is 0.05 eV wide. Within that stretch it comes nearest at 3.72 eV, where ε is −7.1 + 18i across c and 3.5 + 8.8i along c.", "The remaining notes are on the crystal's structure and ground state.", "Learned potentials relaxed some other structures of this formula and put them higher, and DFT didn't calculate them, so one may still be lower."]}, "run_times": {"this_property": ["r²SCAN single point with independent-particle optics (12 atoms, 363 k-points, 95 empty bands): 33 min on 4 vCPUs (AMD EPYC)."]}}